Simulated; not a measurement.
{"formula": "K3TlIn2Cl6", "space_group": "C2/m", "property": "orbital make-up of the electronic states", "method": {"name": "r²SCAN+rVV10, with Löwdin's projections of the states", "program": "our DFT code", "known_error": "In our tests on 61 crystals, our DFT code and VASP agreed within 0.05 eV on a centre and 1 point on a share nine times in ten, but another choice of orbitals often changes a share by 10 to 60% of itself, and typically moves a centre by 0.1 eV, or by 0.3 for an early metal's d and 0.7 for a metal's p."}, "notes": ["Our DFT code projects the states on free atoms' orbitals, made orthogonal by Löwdin's method, and our own script averages over energy, so counts and shares are approximate.", "A shell's centre is the mean energy of the middle 80% of its filled states, over all its element's atoms, and its marks are the means around their 10% and 90% points. Its count includes its share of the bonds, so a formally empty shell has one too.", "Energies are from the valence-band top, and states are counted down to −17 eV. A shell may have gaps between its marks, so its centre is a mean and needn't be a level. Weight in a distant band can pull a mark far out, and the centre too.", "The shares of the highest filled and the lowest empty state are means over any states that are degenerate with them. Those within 0.3 eV can differ, since a flatter band nearby can outweigh that state.", "The rest of the states lies in shells that aren't named, such as most elements' outer s, or in no orbital, as between the atoms. Most metals' empty p shells aren't projected on, so their neighbours' counts and shares take in part of that weight.", "These states are calculated without spin–orbit coupling, which would split In 5p and Tl 6p.", "The remaining notes are on the crystal's structure and ground state.", "Without spin–orbit coupling, the gap in r²SCAN+rVV10 of a halide of Tl or Pb is typically about 10% too narrow."], "values": {"filled_shells": {"K 3p": {"electrons_per_atom": 6.0, "centre_eV": -12.38, "lower_mark_eV": -12.5, "upper_mark_eV": -12.3}, "Tl 6s": {"electrons_per_atom": 1.9, "centre_eV": -3.57, "lower_mark_eV": -4.7, "upper_mark_eV": -0.8}, "Tl 6p": {"electrons_per_atom": 0.8, "centre_eV": null, "lower_mark_eV": null, "upper_mark_eV": -2.2}, "In 5s": {"electrons_per_atom": 1.9, "centre_eV": -1.87, "lower_mark_eV": -3.9, "upper_mark_eV": 0.0}, "In 5p": {"electrons_per_atom": 0.8, "centre_eV": null, "lower_mark_eV": null, "upper_mark_eV": -2.2}, "Cl 3p": {"electrons_per_atom": 5.6, "centre_eV": -2.22, "lower_mark_eV": -3.2, "upper_mark_eV": -1.2}}, "shares_within_0.3_eV_of_the_valence_band_top_percent": {"In 5s": 49, "Cl 3p": 47, "the rest": 3}, "shares_within_0.3_eV_of_the_conduction_band_bottom_percent": {"In 5p": 52, "Tl 6p": 20, "Cl 3p": 8, "the rest": 19}, "shares_of_the_highest_filled_state_percent": {"In 5s": 52, "Cl 3p": 46, "the rest": 2}, "shares_of_the_lowest_empty_state_percent": {"In 5p": 44, "Tl 6p": 19, "the rest": 38}}, "structure": {"cell": {"a": 19.502, "b": 4.416, "c": 8.97, "beta": 104.58}, "sites": [["K", "2a", 0, 0, 0], ["K", "4i", 0.3334, 0, 0.6665], ["Tl", "2c", 0, 0, 0.5], ["In", "4i", 0.3331, 0, 0.1663], ["Cl", "4i", 0.1646, 0, 0.0891], ["Cl", "4i", 0.1693, 0, 0.5786], ["Cl", "4i", 0.498, 0, 0.7564]], "relaxed_in": "r²SCAN+rVV10", "starting_structure": "a calculated one from the Alexandria database"}, "ground_state": {"method": "r²SCAN+rVV10", "program": "our DFT code", "energy_above_hull_meV_per_atom": 64, "magnetic_order": "none"}, "notes_on_the_results": {"notes": ["Part of Tl 6p lies far down, among the s bands, which pull its lower mark down to −14.5 eV, and can pull its centre too, which comes out at −4.60 eV, so neither is given as a value.", "Part of In 5p lies far down, among the s bands, which pull its lower mark down to −14.5 eV, and can pull its centre too, which comes out at −4.41 eV, so neither is given as a value.", "The highest energy at which K 3p holds most of the states is −12.25 eV, and the next band begins 2.05 eV above that."]}, "run_times": {"this_property": ["Our DFT code, r²SCAN+rVV10 single point with density of states (12 atoms, 108 k-points, 1,183-point k-mesh for the density of states): 74 s on 16 vCPUs (Intel Xeon)."]}}